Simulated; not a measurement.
{"material": "amorphous Zr₅₀Al₂₈Hf₁₆Nb₆ oxide", "nominal_atomic_percent": {"Al": 9.69, "Hf": 5.54, "Nb": 2.08, "O": 65.4, "Zr": 17.3}, "how_its_cells_were_made": "The learned potential PET-MAD-S 1.6 cooled 6 melts of about 101 atoms (starting temperature 3400 to 3900 K) at 75 to 86 K/ps, with its pressure corrected to DFT's, to 45% of their starting temperature, and then to 300 K in a few ps. VASP, in r²SCAN+rVV10 without spin, then relaxed each glass's atoms and volume at 0 K. Springs kept the hot anions from pairing. So fast a quench leaves more disorder than a real glass has, and the composition may really crystallise or unmix.", "cell": "Number 1 of 6. One cell's values scatter about the glass's.", "atoms_in_the_cell": {"Al": 10, "Hf": 6, "Nb": 2, "O": 66, "Zr": 17}, "structure": {"method": "A learned potential's quench, last relaxed in r²SCAN+rVV10 by our DFT code.", "cubic_cell_side_angstrom": 10.703, "positions_angstrom": {"Al": [[5.62, 9.48, 10.6], [5.78, 6.46, 3.39], [8.28, 2.39, 2.56], [5.12, 4.13, 0.28], [10.13, 5.82, 10.23], [0.53, 7.82, 0.89], [4.32, 6.39, 7.18], [0.02, 0.21, 1.39], [1.89, 10.2, 3.6], [2.37, 4.23, 10.61]], "Hf": [[6.98, 7.67, 6.09], [5.42, 3.41, 3.7], [7.76, 5.0, 1.26], [9.68, 5.45, 6.53], [7.17, 6.6, 9.22], [7.54, 0.2, 4.91]], "Nb": [[7.71, 10.15, 8.68], [4.01, 7.31, 0.78]], "O": [[4.98, 8.11, 6.86], [3.32, 6.65, 5.61], [1.48, 3.85, 1.39], [9.31, 5.8, 8.48], [7.39, 0.48, 6.98], [1.62, 0.44, 2.06], [8.32, 9.1, 5.46], [6.95, 1.87, 3.54], [7.46, 8.28, 8.0], [1.74, 8.59, 4.39], [5.8, 7.91, 4.44], [6.59, 5.02, 10.32], [7.45, 10.03, 2.96], [0.1, 10.48, 4.29], [1.14, 5.26, 7.02], [8.19, 6.24, 5.59], [3.34, 3.89, 3.73], [9.52, 9.94, 8.4], [9.4, 7.89, 3.25], [8.83, 4.07, 2.93], [5.53, 10.21, 8.91], [0.19, 7.51, 9.89], [2.43, 2.9, 9.37], [0.09, 0.82, 10.43], [1.1, 5.12, 9.59], [10.59, 7.35, 6.5], [2.31, 1.0, 4.51], [8.04, 1.37, 9.22], [3.79, 5.41, 0.08], [5.83, 4.37, 1.93], [7.22, 6.64, 2.39], [5.16, 0.46, 0.64], [0.49, 1.24, 7.24], [5.68, 8.76, 1.57], [4.36, 1.67, 3.1], [3.2, 7.07, 8.4], [5.52, 10.67, 4.9], [2.1, 2.92, 6.12], [7.52, 9.57, 10.54], [5.75, 5.16, 4.53], [3.81, 8.99, 10.43], [10.24, 9.23, 1.26], [4.29, 6.75, 2.54], [8.48, 6.74, 0.15], [10.17, 3.48, 6.28], [0.72, 2.87, 3.55], [3.4, 10.01, 6.38], [10.67, 6.24, 1.39], [3.66, 9.71, 3.28], [9.52, 4.31, 0.3], [3.82, 4.68, 7.05], [0.69, 5.5, 4.38], [7.61, 2.82, 0.97], [5.36, 2.69, 5.59], [1.58, 8.97, 8.02], [2.73, 0.23, 9.09], [5.29, 3.17, 9.45], [4.38, 1.75, 7.65], [9.54, 1.41, 1.87], [3.74, 2.91, 0.76], [7.53, 3.62, 7.22], [2.24, 7.66, 1.13], [5.68, 7.54, 10.09], [9.04, 1.5, 5.26], [10.05, 2.95, 8.78], [6.04, 5.89, 7.59]], "Zr": [[2.52, 2.37, 2.51], [9.23, 2.31, 10.55], [3.99, 1.17, 5.76], [5.5, 3.61, 7.44], [1.15, 7.01, 8.21], [8.76, 2.16, 7.29], [4.15, 1.51, 9.77], [3.84, 8.54, 4.99], [8.06, 8.44, 1.81], [5.39, 10.61, 2.62], [3.73, 9.15, 8.34], [1.15, 3.41, 7.94], [2.43, 4.84, 5.3], [0.42, 1.73, 5.16], [0.07, 4.69, 2.67], [0.74, 10.65, 8.7], [10.35, 8.5, 4.8]]}}, "density": {"method": "The volume that VASP's r²SCAN+rVV10 gave after the learned potential's quench.", "known_error": "It was 4% from the measured density (root mean square) in 45 oxide glasses and dense films.", "g_per_cm3": 5.6}, "thermal_conductivity": {"method": "Calculated by the harmonic theory of Allen and Feldman, in r²SCAN+rVV10 without spin, by our plane-wave PAW DFT code. That relaxed the cell's atoms again at its volume, to 0.003 eV/Å, and found its force constants by perturbation theory, at 500 eV and Γ. They were interpolated to 4×4×4 wavevectors, with the long-ranged forces of the Born charges. A mode's diffusivity sums its couplings to the others by the heat flux, and we gave that sum's delta function a Gaussian's standard deviation of 1.2 meV, which is four spacings of the lower half of the modes. The modes have Bose–Einstein statistics, and the structure is frozen at every temperature. Anharmonicity, the long free paths of sound waves, any electrons' heat and a film's interfaces are left out.", "known_error": "It usually reads low, and it failed its check on films. For about 55 bulk oxide glasses at room temperature, it gave a median 0.8 of the measured value, and 0.65 to 1.1 for eight in ten. About a quarter of those were measured as diffusivities, which we multiplied by our own heat capacities. For 19 oxide and nitride films the median was 0.8 too, but that range was 0.5 to 1.6, and it predicted the changes between one laboratory's films no better than assuming none. In–Zn and In–Ga–Zn oxides read 0.45 to 0.75, and no oxide of Hf or Zr could be checked. Other temperatures are nearly unchecked, and the cold values can be much lower still, as Si₃N₄'s was at 100 K.", "at_300_k_w_per_m_k": 0.943, "along_x_y_and_z_at_300_k_w_per_m_k": [0.943, 0.951, 0.935], "by_temperature_w_per_m_k": {"100 K": 0.436, "150 K": 0.626, "200 K": 0.766, "250 K": 0.869, "300 K": 0.943, "400 K": 1.04, "500 K": 1.09, "600 K": 1.12}}, "dielectric_response": {"method": "Perturbation theory in r²SCAN+rVV10 by our DFT code, on a shifted 2×2×2 mesh, with the ions' part from the harmonic modes at Γ. One soft mode can dominate that part in a cell.", "known_error": "These weren't themselves checked against measurements. In 356 oxide cells both constants were a median 2% above those of a method in VASP, whose static constant erred by about 25% against measured oxides. That one was 1.6 to 1.8 times too high for five of nine films with much La or Zr, and only 0.4 to 0.6 of the four highest measured constants, those of Nb₂O₅, SrTa₂O₆, LaLuO₃ and a bismuth borate.", "electronic_dielectric_constant": 4.18, "static_dielectric_constant": 19.4, "mean_born_charges_e": {"Al": 2.97, "Hf": 4.99, "Nb": 6.05, "O": -2.39, "Zr": 5.07}}, "run_times": ["r²SCAN+rVV10 relaxation, perturbation theory with a field and Allen–Feldman sums in our DFT code (101 atoms): 550 s on 16 vCPUs (AMD EPYC)."]}